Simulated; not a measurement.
{"material": "amorphous SiO₂/largely crystalline HfO₂ with an oxide layer of 50% Na and 50% Zr", "family": "dipole layers between amorphous silica and largely crystalline hafnia", "design": {"dopant": "Zr", "codopant": "Na", "share": 50}, "added_cations_1e14_per_cm2": {"Na": 3.63, "Zr": 3.63}, "method": "Learned potentials made this structure. NEP89 quenched the two films, and PET-MAD relaxed them, and then, with every mass set to 25 u, melted the middle of the stack at 5000 K, held it at 3200 K for 4.5 ps, cooled it to 1400 K in 9 ps and then to 100 K, and relaxed it. r²SCAN at 500 eV (PAW, Γ point, dipole correction) then relaxed it for up to 12 steps, towards 0.12 eV/Å. Atoms tagged 0 stayed where the potentials put them, and those tagged 2 moved as one body. The undoped stacks' and crystalline oxides' values were calculated beforehand in the DFT code, with the same PAW files. A threshold shift is the vacuum step of a blank, which is the same stack with a layer of HfO₂, less this stack's.", "check_against_measurements": "This method missed its check: for six elements, differences between mean shifts were 0.32 V off, where 0.25 was allowed and predicting no change gives 0.44. That supports a large change's direction, and not its size. The other quantities are unchecked. No measured shift was compared for Na. No measured shift was compared for Zr.", "limits": "There is no silicon channel, gate metal or fixed charge, and the layer was put at the interface by hand. The potentials have no explicit long-range electrostatics. PET-MAD's energies favour large dipoles more than r²SCAN's do, so it probably exaggerates differences between layers. The slab's free faces can set its gap. The melt's height is fixed by an assumed volume for each oxide, which the added thickness mostly repeats.", "note": "This is one small glass. Its step scatters from glass to glass by 0.6 to 1.2 V, depending on the layer, so only the mean of many is a prediction. A state's shares are as the DFT code divides it among the atoms, and another division would give other shares.", "zero_of_the_shifts": "The blank only adds HfO₂ to HfO₂, which should shift nothing, yet its vacuum step lies 0.26 ± 0.05 V from that of the stack with no layer, for an unknown cause. So the zero of these shifts is unsure by about that much, and those from the blank were mostly more negative than the measured ones.", "threshold_shift_of_all_cells_V": {"mean": -0.966, "standard_error": 0.083, "cells": 127, "mean_from_the_stack_with_no_layer": -0.701}, "r2SCAN": {"vacuum_step_hafnia_less_silica_eV": -1.006, "slab_gap_eV": 4.125, "highest_filled_state_shares": {"O": 0.94, "Si": 0.0, "Hf": 0.06, "Zr": 0.0, "Na": 0.0}, "lowest_empty_state_shares": {"O": 0.49, "Si": 0.0, "Hf": 0.45, "Zr": 0.04, "Na": 0.01}, "threshold_shift_V": -0.669, "largest_force_left_eV_per_angstrom": 0.064, "dopants": {"Na": {"effective_coordination_number": 3.85, "oxygen_bond_angstrom": 2.382, "share_of_its_oxygens_on_Si": 0.35, "share_of_its_oxygens_on_Hf": 0.76}, "Zr": {"effective_coordination_number": 5.22, "oxygen_bond_angstrom": 2.064, "share_of_its_oxygens_on_Si": 0.26, "share_of_its_oxygens_on_Hf": 0.84}}, "Si_O_Si_bridges": 44, "oxygens_on_one_Si": 8, "O_O_bonds": 0}, "structure_from_the_learned_potentials": {"cell_angstrom": [10.5, 10.5, 29.0], "elements": "O O O Si O O O Si Si Si O O O O Si O O O O O O O O O O Si Si O O O Si Si O Si O O Si O O O Si Si Si O Si O O Si O O O O O O O O Si O Si O O Si Si O Si O Si Si O Si O O O Hf O O Hf O O Hf O O O Hf O O Hf Hf Hf O O Hf Hf O O O Hf Hf O O O O O O O Hf O Hf Hf Hf O O O O O O O Hf O O Hf O O Hf O Hf O O O Hf Hf O Hf O O O O O O O O Hf Hf O O O Zr Zr Zr O Zr O Na O Na Na O Na O O O O", "tags": "100111011010110110000010100110101110001000001010011100100010110000110111221221111112122221112211212222122111121212221111221121111111212112222121111111111111111111", "positions_angstrom": [[0.032, 10.315, 11.031], [8.244, 7.063, 5.28], [1.873, 1.411, 7.099], [1.499, 4.542, 13.706], [1.917, 5.904, 12.896], [2.356, 6.283, 10.311], [1.326, 9.439, 7.368], [7.023, 5.906, 11.029], [0.096, 3.073, 9.51], [7.905, 9.722, 8.576], [8.162, 0.787, 11.875], [9.821, 8.393, 6.558], [8.153, 8.803, 12.502], [1.728, 3.205, 12.767], [4.308, 3.884, 6.489], [2.248, 0.472, 12.139], [5.407, 2.914, 13.105], [9.495, 9.501, 8.905], [7.973, 9.884, 5.365], [5.726, 4.216, 5.765], [7.394, 2.097, 5.632], [3.8, 10.243, 7.594], [4.308, 5.908, 15.652], [7.485, 3.846, 7.682], [7.573, 5.955, 9.511], [7.238, 3.66, 6.069], [0.405, 1.994, 6.849], [1.724, 3.38, 9.453], [4.62, 5.222, 12.874], [1.698, 5.361, 7.835], [5.233, 8.058, 12.215], [2.68, 9.256, 8.216], [3.955, 3.709, 10.782], [1.556, 9.795, 11.192], [10.106, 2.382, 10.919], [7.784, 0.582, 7.695], [1.443, 4.853, 6.305], [3.001, 4.612, 5.794], [2.282, 4.294, 15.143], [8.394, 4.509, 5.29], [8.338, 4.94, 8.54], [3.43, 1.327, 7.489], [1.965, 6.646, 8.774], [0.536, 7.417, 8.831], [7.332, 9.86, 11.615], [4.382, 4.26, 8.092], [9.558, 4.32, 9.463], [0.031, 8.687, 7.961], [7.431, 8.528, 7.537], [2.361, 9.672, 9.785], [5.75, 9.635, 12.083], [5.757, 3.014, 15.875], [0.649, 3.451, 6.212], [0.347, 5.81, 5.501], [7.182, 9.74, 9.998], [4.195, 2.248, 6.402], [9.213, 5.822, 5.816], [9.158, 5.789, 7.443], [5.047, 3.979, 11.94], [9.852, 1.128, 5.968], [5.657, 7.581, 13.704], [1.641, 1.614, 13.179], [8.248, 0.815, 6.141], [3.086, 7.684, 8.156], [8.273, 8.459, 6.122], [10.147, 2.132, 8.244], [2.319, 7.008, 11.785], [3.419, 3.43, 9.308], [3.798, 1.894, 8.961], [9.772, 1.023, 11.749], [3.667, 7.858, 12.057], [5.986, 7.156, 11.102], [9.257, 0.992, 21.444], [5.334, 9.829, 22.145], [8.569, 3.54, 15.69], [4.06, 2.686, 23.342], [5.533, 6.15, 21.832], [1.673, 7.742, 19.85], [9.61, 7.918, 20.972], [4.369, 4.386, 19.198], [3.322, 3.852, 17.504], [0.523, 3.068, 17.422], [8.04, 6.032, 12.282], [2.953, 7.712, 23.089], [7.133, 5.664, 14.995], [1.165, 4.362, 21.649], [5.427, 2.616, 21.802], [7.887, 0.95, 22.98], [0.496, 6.359, 21.632], [8.926, 0.105, 16.993], [6.093, 4.66, 18.141], [4.63, 0.568, 19.076], [2.713, 4.365, 22.952], [3.514, 9.667, 23.537], [9.087, 3.838, 21.07], [7.364, 6.771, 20.763], [0.095, 2.56, 21.909], [2.565, 9.709, 16.894], [6.133, 8.098, 22.634], [6.982, 5.937, 23.329], [3.92, 4.27, 21.306], [6.448, 4.335, 21.425], [5.157, 6.265, 19.758], [8.847, 9.471, 22.942], [1.259, 8.307, 22.179], [9.922, 3.999, 19.136], [6.27, 0.339, 17.968], [7.064, 6.42, 18.797], [9.487, 5.35, 15.794], [8.108, 7.571, 22.504], [3.336, 7.67, 17.184], [9.256, 2.619, 23.462], [5.061, 2.486, 19.649], [1.582, 2.695, 23.514], [1.684, 6.121, 23.393], [1.237, 0.704, 21.974], [5.284, 9.416, 20.06], [10.261, 1.143, 18.091], [10.44, 5.856, 19.64], [0.595, 5.89, 16.906], [10.345, 9.8, 21.381], [3.987, 7.74, 21.431], [2.922, 5.811, 18.86], [7.308, 3.322, 17.117], [6.271, 0.006, 23.72], [0.037, 7.823, 18.714], [10.444, 4.687, 14.123], [0.38, 2.322, 19.816], [8.588, 2.426, 18.437], [3.616, 7.775, 19.38], [7.789, 7.35, 13.858], [9.345, 7.208, 15.02], [8.019, 4.263, 22.827], [5.972, 7.729, 17.646], [6.55, 0.888, 21.415], [1.102, 0.665, 16.68], [0.854, 8.628, 17.116], [6.781, 2.702, 23.31], [9.412, 5.996, 22.84], [3.937, 0.89, 21.466], [4.138, 5.978, 23.351], [2.586, 5.71, 16.868], [2.813, 1.086, 23.113], [8.516, 5.071, 17.836], [3.54, 1.128, 17.329], [8.485, 7.885, 18.273], [5.042, 7.828, 15.756], [5.476, 4.551, 14.642], [7.431, 9.36, 17.26], [6.993, 8.765, 15.431], [2.238, 2.449, 16.441], [1.31, 8.298, 11.808], [8.805, 3.859, 12.691], [3.092, 9.701, 18.812], [10.141, 9.484, 15.321], [4.794, 0.999, 14.298], [2.417, 1.502, 14.576], [7.76, 0.864, 19.699], [3.959, 9.441, 15.433], [6.417, 4.394, 11.136], [10.287, 9.958, 19.358], [0.001, 1.256, 13.214]]}, "structure_after_r2SCAN": {"cell_angstrom": [10.5, 10.5, 29.0], "elements": "O O O Si O O O Si Si Si O O O O Si O O O O O O O O O O Si Si O O O Si Si O Si O O Si O O O Si Si Si O Si O O Si O O O O O O O O Si O Si O O Si Si O Si O Si Si O Si O O O Hf O O Hf O O Hf O O O Hf O O Hf Hf Hf O O Hf Hf O O O Hf Hf O O O O O O O Hf O Hf Hf Hf O O O O O O O Hf O O Hf O O Hf O Hf O O O Hf Hf O Hf O O O O O O O O Hf Hf O O O Zr Zr Zr O Zr O Na O Na Na O Na O O O O", "tags": "100111011010110110000010100110101110001000001010011100100010110000110111221221111112122221112211212222122111121212221111221121111111212112222121111111111111111111", "positions_angstrom": [[0.073, 10.315, 11.028], [8.244, 7.063, 5.28], [1.873, 1.411, 7.099], [1.654, 4.537, 13.626], [2.091, 5.934, 12.892], [2.377, 6.302, 10.305], [1.326, 9.439, 7.368], [7.043, 5.94, 10.944], [0.102, 3.079, 9.502], [7.905, 9.722, 8.576], [8.247, 0.802, 11.915], [9.821, 8.393, 6.558], [8.255, 8.784, 12.396], [1.858, 3.216, 12.668], [4.308, 3.884, 6.489], [2.336, 0.48, 12.048], [5.571, 2.89, 12.957], [9.495, 9.501, 8.905], [7.973, 9.884, 5.365], [5.726, 4.216, 5.765], [7.394, 2.097, 5.632], [3.8, 10.243, 7.594], [4.5, 5.823, 15.541], [7.485, 3.846, 7.682], [7.615, 6.034, 9.44], [7.238, 3.66, 6.069], [0.405, 1.994, 6.849], [1.726, 3.389, 9.428], [4.753, 5.199, 12.819], [1.698, 5.361, 7.835], [5.324, 8.091, 12.163], [2.68, 9.256, 8.216], [3.955, 3.724, 10.763], [1.595, 9.794, 11.179], [10.154, 2.393, 10.921], [7.784, 0.582, 7.695], [1.443, 4.853, 6.305], [3.001, 4.612, 5.794], [2.446, 4.252, 15.038], [8.394, 4.509, 5.29], [8.338, 4.94, 8.54], [3.43, 1.327, 7.489], [1.965, 6.646, 8.774], [0.536, 7.417, 8.831], [7.412, 9.892, 11.608], [4.382, 4.26, 8.092], [9.547, 4.311, 9.465], [0.031, 8.687, 7.961], [7.431, 8.528, 7.537], [2.372, 9.662, 9.771], [5.84, 9.675, 12.108], [5.984, 2.894, 15.706], [0.649, 3.451, 6.212], [0.347, 5.81, 5.501], [7.196, 9.81, 9.997], [4.195, 2.248, 6.402], [9.213, 5.822, 5.816], [9.158, 5.789, 7.443], [5.131, 3.977, 11.843], [9.852, 1.128, 5.968], [5.792, 7.532, 13.6], [1.787, 1.631, 13.092], [8.248, 0.815, 6.141], [3.086, 7.684, 8.156], [8.273, 8.459, 6.122], [10.147, 2.132, 8.244], [2.41, 7.042, 11.769], [3.423, 3.43, 9.298], [3.798, 1.894, 8.961], [9.855, 1.037, 11.765], [3.752, 7.915, 11.997], [6.039, 7.216, 11.009], [9.545, 0.87, 21.262], [5.622, 9.707, 21.963], [8.75, 3.512, 15.5], [4.348, 2.564, 23.161], [5.821, 6.028, 21.65], [1.923, 7.646, 19.66], [9.892, 7.801, 20.793], [4.637, 4.271, 19.022], [3.579, 3.77, 17.336], [0.774, 2.994, 17.267], [8.072, 5.999, 12.187], [3.241, 7.59, 22.907], [7.279, 5.651, 14.908], [1.453, 4.24, 21.468], [5.715, 2.494, 21.62], [8.175, 0.828, 22.799], [0.784, 6.237, 21.45], [9.185, -0.012, 16.808], [6.348, 4.551, 17.951], [4.902, 0.468, 18.912], [3.001, 4.243, 22.77], [3.802, 9.545, 23.356], [9.367, 3.711, 20.893], [7.652, 6.641, 20.575], [0.383, 2.439, 21.727], [2.799, 9.626, 16.77], [6.421, 7.976, 22.452], [7.27, 5.815, 23.148], [4.208, 4.148, 21.125], [6.736, 4.213, 21.243], [5.43, 6.148, 19.578], [9.135, 9.349, 22.761], [1.547, 8.185, 21.998], [10.184, 3.88, 18.962], [6.544, 0.269, 17.791], [7.316, 6.317, 18.624], [9.666, 5.337, 15.694], [8.396, 7.449, 22.322], [3.554, 7.583, 17.042], [9.544, 2.498, 23.28], [5.345, 2.379, 19.468], [1.87, 2.573, 23.333], [1.972, 5.999, 23.211], [1.525, 0.582, 21.792], [5.585, 9.302, 19.869], [10.511, 1.024, 17.925], [10.709, 5.725, 19.481], [0.785, 5.879, 16.808], [10.633, 9.678, 21.199], [4.275, 7.618, 21.249], [3.186, 5.705, 18.717], [7.543, 3.193, 16.95], [6.559, -0.115, 23.538], [0.291, 7.68, 18.517], [10.601, 4.701, 14.012], [0.659, 2.203, 19.637], [8.847, 2.305, 18.25], [3.878, 7.67, 19.222], [7.937, 7.328, 13.761], [9.511, 7.181, 14.902], [8.307, 4.141, 22.646], [6.216, 7.635, 17.485], [6.838, 0.766, 21.234], [1.36, 0.592, 16.522], [1.098, 8.549, 16.94], [7.069, 2.58, 23.129], [9.7, 5.874, 22.658], [4.225, 0.768, 21.285], [4.426, 5.856, 23.169], [2.794, 5.634, 16.748], [3.101, 0.964, 22.931], [8.762, 4.956, 17.687], [3.781, 1.043, 17.205], [8.736, 7.768, 18.094], [5.236, 7.743, 15.643], [5.657, 4.473, 14.534], [7.68, 9.266, 17.093], [7.174, 8.72, 15.273], [2.489, 2.374, 16.31], [1.375, 8.312, 11.838], [8.882, 3.866, 12.704], [3.37, 9.593, 18.673], [10.404, 9.396, 15.149], [5.042, 0.932, 14.17], [2.648, 1.5, 14.43], [8.045, 0.734, 19.522], [4.175, 9.369, 15.303], [6.422, 4.434, 10.948], [10.546, 9.849, 19.175], [0.147, 1.27, 13.195]]}, "run_times": ["melt and quench of 2 cells with the learned potential PET-MAD, 64 runs (162 atoms): 2,088 to 6,656 s each on 4 vCPUs (AMD EPYC, Intel Xeon).", "r²SCAN relaxation, 127 runs (162 atoms): 109 to 982 s each on 16 vCPUs (AMD EPYC, Intel Xeon).", "HSE06 single point, 4 runs (162 atoms): 477 to 1,001 s each on 16 vCPUs (AMD EPYC, Intel Xeon)."]}